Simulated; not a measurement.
{"formula": "InTeCl", "space_group": "P2_1/c", "property": "dielectric response", "method": {"name": "r²SCAN perturbation theory for the field, and r²SCAN+rVV10 finite displacements for the vibrations, at 0 K", "program": "dft", "known_error": "In our tests against measurements, in r²SCAN, electronic permittivities of main-group and closed-shell compounds were typically 4% too high (65 crystals), and static ones under 20 were 4% off (85, mostly measured at room temperature)."}, "notes": ["The indices and the reflectance, at normal incidence, hold well below the gap and above the vibrations, and the polarisability is by Clausius and Mossotti's relation. A single permittivity is a mean over directions, and the single index and the reflectance follow from the mean electronic permittivity. The principal indices are listed lowest first, and the birefringence is their spread.", "Tensors have x along a and y in the plane of a and b, and a Born tensor is that of the atom at its site's listed position, with a row for each direction of the field. An element's sites are numbered in the structure's order.", "The listed frequencies are harmonic, at Γ and transverse, with each degenerate set given once. Stability away from Γ wasn't calculated.", "The values leave out spin–orbit coupling.", "The remaining notes are on the crystal's structure and ground state.", "The gap in r²SCAN+rVV10 is typically 20 to 30% too narrow, by our tests.", "With spin–orbit coupling a gap in r²SCAN+rVV10 is usually too narrow, so it needn't be nearer the real one than the gap without."], "caution": "The crystal's structure or ground state is in some doubt; see the notes after the results.", "structure": {"cell": {"a": 7.413, "b": 14.213, "c": 7.059, "beta": 93.99}, "sites": [["In", "4e", 0.1777, 0.1889, 0.3678], ["In", "4e", 0.2066, 0.0246, 0.8727], ["Te", "4e", 0.1599, -0.0017, 0.2658], ["Te", "4e", 0.3988, 0.1725, 0.7264], ["Cl", "4e", 0.0662, 0.7341, 0.475], ["Cl", "4e", 0.3896, 0.6025, 0.2665]], "relaxed_in": "r²SCAN+rVV10", "starting_structure": "a calculated one from the Materials Project"}, "values": {"static_permittivity": 13.1, "electronic_permittivity": 5.92, "ionic_permittivity": 7.21, "refractive_index": 2.43, "principal_refractive_indices": [2.272, 2.5, 2.52], "birefringence": 0.248, "reflectance_below_the_gap": 0.174, "electronic_polarisability_Å3_per_formula_unit": 13.8, "static_permittivity_tensor": [[8.5, 0, 2.11], [0, 10.9, 0], [2.11, 0, 20.0]], "electronic_permittivity_tensor": [[5.18, 0, -0.16], [0, 6.25, 0], [-0.16, 0, 6.33]], "born_charges_e": [{"site": "In1", "mean": 2.81, "tensor": [[1.71, 0.1, -0.07], [0.07, 3.08, -0.15], [0.48, 0.23, 3.66]]}, {"site": "In2", "mean": 2.7, "tensor": [[2.7, -0.42, -0.29], [0.72, 2.66, 0.22], [-0.42, -0.59, 2.72]]}, {"site": "Te1", "mean": -1.24, "tensor": [[-0.76, -0.39, -0.08], [-0.66, -1.03, -0.36], [-0.02, -0.26, -1.92]]}, {"site": "Te2", "mean": -1.22, "tensor": [[-0.34, 0.07, 0.08], [-0.16, -1.44, 0.13], [-0.12, 0, -1.88]]}, {"site": "Cl1", "mean": -1.37, "tensor": [[-1.21, 0.23, 0.07], [0.23, -1.47, -0.13], [-0.08, -0.14, -1.44]]}, {"site": "Cl2", "mean": -1.68, "tensor": [[-2.1, -0.89, 0.3], [-0.62, -1.8, 0.25], [0.16, 0.13, -1.14]]}], "infrared_active_frequencies_cm-1": [26, 37, 43, 46, 55, 59, 64, 66, 70, 72, 79, 86, 95, 97, 102, 103, 118, 122, 123, 128, 142, 146, 159, 163, 163, 177, 178, 185, 191, 289, 289, 295, 303], "permittivity_that_each_adds": [0.0, 0.16, 0.01, 0.86, 0.25, 0.63, 0.17, 0.57, 1.74, 0.01, 0.09, 0.17, 0.41, 0.19, 0.08, 0.26, 0.52, 0.0, 0.01, 0.0, 0.0, 0.03, 0.02, 0.09, 0.18, 0.21, 0.03, 0.08, 0.1, 0.08, 0.07, 0.06, 0.12], "other_optical_frequencies_cm-1": [27, 31, 34, 37, 44, 46, 49, 62, 64, 65, 71, 77, 79, 79, 80, 96, 97, 101, 108, 119, 123, 133, 133, 138, 142, 145, 148, 160, 182, 189, 193, 194, 288, 292, 295, 299], "highest_polar_longitudinal_frequency_cm-1": 317}, "ground_state": {"method": "r²SCAN+rVV10", "program": "dft", "energy_above_hull_meV_per_atom": 1, "magnetic_order": "none"}, "notes_on_the_results": {"notes": ["Light that passes straight through the layers has indices of 2.500 and 2.519, which differ by 0.019.", "For a field straight across the layers the static permittivity is 8.84. Of the 7.21 that the ions add to the mean permittivity, 1.74 comes from the vibration at 70 cm⁻¹ (kinetic energy 46% Cl, 29% Te and 25% In), 0.86 from that at 46 cm⁻¹ (61% In, 26% Te and 13% Cl) and 0.63 from that at 59 cm⁻¹ (44% Cl, 33% Te and 22% In). The lowest vibration that adds 0.1 or more is at 37 cm⁻¹ (47% Te and 43% In), and adds 0.16. The polar vibrations' mean frequency, weighted by what each adds and taken over inverse squares, is 69 cm⁻¹.", "The lowest optical vibration's kinetic energy is 60% In and 33% Te, and the highest one's 80% Cl and 20% In.", "The structure's symmetry forbids piezoelectricity.", "The remaining notes are on the crystal's structure and ground state.", "The ground state's band edges weren't searched for again with spin–orbit coupling, so its gap with that may be too wide."]}, "run_times": {"this_property": ["r²SCAN+rVV10 finite-difference Γ-point phonons with their ground state (24 atoms, 24 k-points): 4.9 min on 16 vCPUs (Intel Xeon 6975P-C).", "r²SCAN DFPT permittivity and Born charges with their ground state (24 atoms, 24 k-points, further k-points of its own for the field's response): 63 s on 16 vCPUs (AMD EPYC).", "Together these used 95 vCPU-minutes."]}}